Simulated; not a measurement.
{"formula": "V3Si", "space_group": "Pm-3n", "property": "the elastic constants, and the bulk, shear and Young's moduli", "method": {"name": "small strains, starting from the crystal as relaxed in r²SCAN+rVV10", "program": "our DFT code", "run_in": "r²SCAN+rVV10", "as_run": ["Our DFT code strained the relaxed crystal, in r²SCAN+rVV10."], "in_general": "The cell is strained slightly along each independent direction, its atoms are relaxed, and the elastic constants are read from the stresses, in the ground state's own method and magnetic order. The moduli are Hill's means for a dense polycrystal at 0 K. They say how a perfect crystal gives at first, and nothing of when it yields or breaks. Our DFT code, VASP or ABINIT gives the forces and stresses, and our own scripts fit the constants to them. Outside our DFT code they also relax the atoms, and they correct VASP's stress for its cutoff."}, "notes": ["Our DFT code strained the relaxed crystal, in r²SCAN+rVV10."], "structure": {"cell": {"a": 4.668}, "sites": [["V", "6c", 0.25, 0, 0.5], ["Si", "2a", 0, 0, 0]], "relaxed_in": "r²SCAN+rVV10", "starting_structure": "a measured one from the Crystallography Open Database"}, "values": {"bulk_modulus_in_GPa": 210, "shear_modulus_in_GPa": 88, "Young's_modulus_in_GPa": 232}, "notes_on_the_results": {"notes": ["Elastic constants in GPa (atoms relaxed under strains of about 2%): C₁₁ = 343, C₁₂ = 143, C₄₄ = 81.2.", "A polycrystal, by Hill's mean: bulk modulus 210 GPa, shear modulus 88.3 GPa, Young's modulus 232 GPa, Poisson's ratio 0.32."]}, "run_times": {"this_calculation": ["Our DFT code, r²SCAN+rVV10 relaxation in a fixed cell for the elastic constants, 3 runs (8 atoms, 15×15×15 k-mesh, spin-polarised): from 39 s (1 step) to 3.4 min (4 steps) on 16 vCPUs (AMD EPYC), summing to 6.1 min."]}}